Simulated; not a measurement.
{"formula": "CdZnSi2P4", "space_group": "I-4", "property": "band gap under pressure", "method": {"name": "r²SCAN, from cells of slightly less and more volume with the shape and atoms relaxed, at 0 K", "program": "dft", "known_error": "In our tests of r²SCAN on nine mostly stiff crystals without moments, the gap's dE/d ln V was on average 1.0 eV from the measured one and its dE/dP 7 meV per GPa, though a soft crystal's error per GPa can be many times that."}, "notes": ["The remaining notes are on the crystal's structure and ground state.", "The gap in r²SCAN is typically 20 to 30% too narrow, by our tests."], "values": {"gap_slope_with_pressure_meV_per_GPa": -18.2, "gap_slope_with_log_volume_eV": 1.6, "least_direct_gap_slope_with_log_volume_eV": 1.6, "hydrostatic_bulk_modulus_GPa": 87.7}, "structure": {"cell": {"a": 5.527, "c": 10.512}, "sites": [["Cd", "2a", 0, 0, 0], ["Zn", "2c", 0, 0.5, 0.25], ["Si", "2b", 0, 0, 0.5], ["Si", "2d", 0, 0.5, 0.75], ["P", "8g", 0.2183, 0.2385, 0.6304]], "relaxed_in": "r²SCAN", "starting_structure": "a calculated one from the Open Quantum Materials Database"}, "ground_state": {"method": "r²SCAN", "program": "dft", "energy_above_hull_meV_per_atom": 14, "band_gap_eV": 1.71, "magnetic_order": "none"}, "notes_on_the_results": {"notes": ["With 2% less and more volume (steps of 0.02 in ln V), and the shape and atoms relaxed, the pressure changes by +1.83 and −1.68 GPa, which is a bulk modulus of 87.7 GPa. Each 1% of volume changes a by 0.34% and c by 0.32%.", "The r²SCAN gap changes by −32 meV when squeezed and by +32 meV when stretched, so dE/d ln V is 1.60 eV and dE/dP is −18.2 meV per GPa.", "The gap stays direct, so the least direct gap has nearly the same slope."]}, "run_times": {"this_property": ["r²SCAN relaxation in a fixed cell, 5 runs (8 atoms, 245 k-points): from 5 s (2 steps) to 8 s (3 steps) on 16 vCPUs (AMD EPYC), summing to 31 s.", "r²SCAN single point with band energies, 3 runs (8 atoms, bands at 24 k-points): from 6 s (75 k-points) to 10 s (4×4×4 k-mesh) on 4 vCPUs (AMD EPYC), summing to 25 s.", "Together these used 9.9 vCPU-minutes."]}}